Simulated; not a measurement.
{"formula": "CrSb3(PO4)6", "space_group": "R3", "property": "magnetic ordering temperature, exchange couplings and magnons", "method": {"name": "r²SCAN+U (U = 1 eV on Cr) fit to collinear orders' energies, with a classical Monte Carlo", "program": "The DFT code and UppASD 6.0.2", "known_error": "On oxides and fluorides with a U it was mostly too low, and came within a quarter of the measured ordering temperature for 7 of 9 in our first test but only 1 of 11 in a second, where it gave 0.1 to 2 times the measured one, and it was far too high for a ferromagnetic iodide."}, "notes": ["These values belong to the calculated collinear order, which may well not be the real one, and another order would have others.", "The couplings are from the energies of collinear orders, with the relaxed crystal held. 6 runs were made, in cells of up to 68 atoms. The k-meshes have 12 to 16 points.", "The values leave out spin–orbit coupling.", "The remaining notes are on the crystal's structure and ground state.", "In our tests on oxides, the gap in r²SCAN with a U missed measured ones by 0.5 eV on average, and was about as often too wide as too narrow.", "r²SCAN+U can choose the wrong magnetic order, or give one to a crystal that really has none."], "caution": "The crystal's structure or ground state is in some doubt; see the notes after the results.", "values": {"curie_temperature_K": null}, "structure": {"cell": {"a": 8.295, "c": 22.231}, "sites": [["Cr", "3a", 0, 0, -0.0003], ["Sb", "3a", 0, 0, 0.2088], ["Sb", "3a", 0, 0, 0.4943], ["Sb", "3a", 0, 0, 0.7029], ["P", "9b", 0.0016, 0.7127, 0.6028], ["P", "9b", 0.0033, 0.2853, 0.0994], ["O", "9b", -0.0011, 0.8029, 0.5422], ["O", "9b", 0.0322, 0.2019, 0.4416], ["O", "9b", 0.0819, 0.22, 0.7537], ["O", "9b", 0.0819, 0.2197, 0.0511], ["O", "9b", 0.1434, 0.4611, 0.8275], ["O", "9b", 0.1638, 0.6938, 0.9297], ["O", "9b", 0.1938, 0.7527, 0.6166], ["O", "9b", 0.1978, 0.7527, 0.3187]], "relaxed_in": "r²SCAN+U (U = 1 eV on Cr)", "starting_structure": "a calculated one from the Alexandria database"}, "ground_state": {"method": "r²SCAN+U", "program": "dft", "energy_above_hull_meV_per_atom": 0, "magnetic_order": "ferromagnetic", "kind_of_order_is_decided_in_this_method": false}, "notes_on_the_results": {"notes": ["They are fitted to E = −Σ J e·e over pairs of unit vectors, so a positive J favours parallel spins. There are 2 couplings, out to 8.8 Å, which take in those of longer bonds. The fit misses the energies by 0.00 meV per spin, where those energies span 0.04 meV per spin. The spins are Cr 3.0 μB, by the orders' net moments.", "No coupling reaches 0.01 meV, so its spins are as good as free, and there are no values.", "The remaining notes are on the crystal's structure and ground state.", "The magnetic order is undecided, since the lowest states are too close to rank with confidence. The spins lie 8.3 Å or more apart and hardly couple, so they would be paramagnetic at all but the lowest temperatures."]}, "run_times": {"this_property": ["r²SCAN+U single point, 6 runs (68 atoms, spin-polarised): from 21 s (16 k-points) to 35 s (12 k-points) on 16 vCPUs (AMD EPYC), summing to 3.0 min."]}}